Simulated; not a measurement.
{"property": "capture of carriers at a defect's level", "host": "monoclinic HfO₂", "formula": "HfO2", "space_group": "P2_1/c", "defect": "Nb on a site of Hf next to a vacancy of O", "symbol": "Nb_Hf–v_O", "level": "(+1/0)", "lies_on": "site 1 of O's 2 kinds (4 Hf at a mean 2.20 Å in the crystal)", "series": ["Capture at the levels of Nb_Hf–v_O in monoclinic HfO₂", "Capture at the (+1/0) level of Nb_Hf in monoclinic HfO₂, alone and with a neighbouring defect", "Capture at the (+1/0) level of v_O in monoclinic HfO₂, alone and with a neighbouring defect"], "method": "Every value is calculated by DFT, and not measured, in our plane-wave PAW DFT code. Each is under its method's name: the screened hybrid HSE06; DD-r²SCAN, which is r²SCAN with a share of 1/ε∞ = 0.22 of unscreened exact exchange; the middle-range hybrid HISS; or plain r²SCAN, whose gap is too narrow. The cell has 144 sites, on r²SCAN's lattice, with one mean-value k-point and smooth cutoffs centred on 510 eV (HSE06 and HISS) and 540 eV (DD-r²SCAN and r²SCAN). Each charge's start came from a search of many sites, shapes and spins in r²SCAN and HSE06, on an earlier build. HSE06 relaxed those starts. To find two states that a downhill path joins, one charge's structure is then given the other charge and relaxed. Each method relaxed both states at those spins, and followed each along the line through the minima, with closed shells kept unpolarised. Lower electronic states were searched for at both minima's structures, and not at the other points. The points take a looser SCF tolerance than the default, which moved a test's energy by under 0.2 meV. Where the carrier leaves its orbital on the defect, the difference of the two curves is extended as a straight line. Levels have Kumagai and Oba's correction (Phys. Rev. B 89, 195205), and count from that method's own band edges. The ions beyond the cell are added, as a second vibration that a point charge displaces, to the relaxation energies, Huang–Rhys factors, light, barriers and cross-sections. Cross-sections follow Alkauskas, Yan and Van de Walle (Phys. Rev. B 90, 075202), on each method's anharmonic curves. All take HSE06's electron–phonon coupling with the bands within 26 meV of the edge, uncorrected for the cell's charge, and a point charge's Sommerfeld factor at HSE06's harmonic mean mass. That analysis is by our own code. There is no spin–orbit coupling, dispersion term, vibrational entropy or narrowing of the gap by vibrations.", "lab_check": {"result": "This kind missed most of the marks that were set before it was compared with measurements. Only its levels passed. The figures are HSE06's, mostly for Si, Ge and GaN, and no gate oxide or silicon nitride was checked.", "levels": "Passed in HSE06 and DD-r²SCAN, and missed in the other two. 55 of 57 were found, and missed by 0.13 eV on average (10% of the gap), and by up to 0.67. DD-r²SCAN's missed by 0.13, HISS's by 0.18 and r²SCAN's by 0.28. Differences within a host missed by 0.14 eV, which is 90% of their mean size, though those over 0.2 eV had the right sign in 93% of pairs. The only three in oxides (Ga₂O₃ and ZnO) were all about 0.4 eV too shallow (34 to 71% of their depth). HSE06's gaps of GaN and AlN are 8% too narrow, and the other hybrids' 5 to 16% too wide. Oxides' gaps may be further off.", "relaxation_energies": "Missed. 20 were too large by 0.17 eV on average (53% of the measured mean), as an offset and not a factor, and the other hybrids' were larger still. In GaN about 0.07 eV of that comes from how the measured ones are defined. Changes within a host were good to 28%, and those over 0.1 eV had the right sign in 96% of pairs. Ten phonon energies were 37% too low, largely as they leave out the ions beyond the cell.", "light": "Missed. All 16 energies were too low, by 0.45 eV on average (17%; DD-r²SCAN's missed by 12% and HISS's by 11%) and by up to 1.3 in ZnO, though changes over 0.2 eV within a host all had the right sign. Ten widths in GaN were within 11% on average, but their order was unreliable.", "cross_sections": "Missed badly. 30 of 44 got a value. The 16 that release under three times their relaxation energy were off by a median factor of 10, and by up to 10⁵. The other 14 were off by a median factor of about 6,000, and by up to 10¹⁰ or more, nearly all too low, as were all 7 at attractive centres.", "barriers": "Missed. The cross-sections' own had a value for only 11, which missed by 0.02 eV on average, or as much as their size. Of the 16 classical barriers on the curves, 8 were under 0.1 eV, and the rest were 0.12 to 2.3 eV. So a high barrier or a small cross-section here doesn't show that the real capture is slow."}, "known_error": "A random sample, of 69 levels of 25 defects, was repeated in HSE06 in a cell about twice as large, at one k-point. In gaps over 2 eV the levels moved by 0.3% of the gap on average, the relaxation energies by 1.5% of their mean and the barriers by 5% of theirs. In narrower gaps those were 1.3%, 7% and 27%, the last mostly in a few cases. Cross-sections typically moved under twofold, but at worst by over 10⁵ (in Ge). By the later, fuller set of those repeats, about one in nine distances between the minima, and one in seven Huang–Rhys factors, moved by 10% or more. Searching 26 crossings in all coordinates changed their barriers by about 20% of their mean, and lowered 5 by over 0.1 eV. In a small cell, VASP's HSE06 repeated 172 sums of the two relaxation energies to 0.3% of their mean in the wider gaps, and to 0.5% in the narrower. In one more it ended in another electronic state, and was 55% higher. A barrier that rests on an extended curve is rough. Searching 61 defects again, with three times the random moves, found a lower state at 7 of their 183 stable charges (4%).", "definitions": "Q is the mass-weighted distance along the straight line from the higher charge's minimum (x = 0) to the lower's (x = 1). A charge's relaxation energy is its energy at the other's structure above its own minimum. Its phonon energy is from the cell's curvature along Q about that minimum, and its Huang–Rhys factor counts the phonons in its relaxation. A barrier on the curves is the least classical energy at which the two states meet, with the carrier at its band's edge. Tunnelling or a crossing off the line can make a real activation energy far lower, and a repulsive centre's field adds to it. Marcus's is (released − λ)²/4λ, for the mean relaxation energy λ, where the two are within twofold. A capture is inverted if it releases more than the final charge's relaxation energy. Light's energies are vertical ones, between the level and that band's edge. They're given where they lie in the gap and both charges keep the carrier on the defect, and don't show that it glows. A width is at half height, for a Gaussian. It takes one vibration along the line for all those in the cell, and so is narrower than they would give wherever soft and stiff ones both take part. A cross-section is for direct capture by many phonons alone, into one final structure, and is the coefficient over √(3kT/m), with the density-of-states mass. It leaves out capture through excited or hydrogen-like states, other vibrations, Auger capture and light, so a real one can be far larger. The carrier is taken to be in its band, though many oxides trap holes by themselves. A host's atom between the sites, with an empty site beside it, has sometimes just swung aside by about 1 Å, with its bonds whole. A small v is a vacancy.", "notes_with_values_in_HSE06_unless_they_name_another_method": ["In this host HSE06 traps a hole with no defect, about 0.11 eV from its band's edge. So a defect binds one only by as much as its level is deeper than that."], "band_gap_eV": {"HSE06": 5.72, "DD-r²SCAN": 6.58, "HISS": 6.58, "r²SCAN": 4.59}, "level_above_valence_band_eV": {"HSE06": 3.89, "DD-r²SCAN": 4.26, "HISS": 4.36, "r²SCAN": 3.19}, "distance_between_the_minima_u½Å": {"HSE06": 1.81, "DD-r²SCAN": 1.83, "HISS": 1.82, "r²SCAN": 1.81}, "longest_move_of_an_atom_Å": {"HSE06": 0.11, "DD-r²SCAN": 0.11, "HISS": 0.1, "r²SCAN": 0.11}, "part_of_each_relaxation_energy_from_ions_beyond_the_cell_eV": 0.28, "states": [{"charge": 1, "net_spin_μB": 0, "structure_in_HSE06": "One Nb lies on a 7-fold site of Hf, with 6 O at 1.92 to 2.25 Å. A 4-fold site of O is empty, 2.18 Å from the Nb.", "relaxation_energy_eV": {"HSE06": 0.84, "DD-r²SCAN": 0.87, "HISS": 0.88, "r²SCAN": 0.8}, "phonon_energy_meV": {"HSE06": 38, "DD-r²SCAN": 39, "HISS": 40, "r²SCAN": 37}, "Huang_Rhys_factor": {"HSE06": 18.0, "DD-r²SCAN": 18.0, "HISS": 19.0, "r²SCAN": 17.0}}, {"charge": 0, "net_spin_μB": 1, "structure_in_HSE06": "One Nb lies on a 7-fold site of Hf, with 6 O at 2.03 to 2.24 Å. A 4-fold site of O is empty, 2.08 Å from the Nb.", "relaxation_energy_eV": {"HSE06": 0.83, "DD-r²SCAN": 0.86, "HISS": 0.87, "r²SCAN": 0.78}, "phonon_energy_meV": {"HSE06": 37, "DD-r²SCAN": 37, "HISS": 38, "r²SCAN": 35}, "Huang_Rhys_factor": {"HSE06": 18.0, "DD-r²SCAN": 19.0, "HISS": 19.0, "r²SCAN": 17.0}}], "electron_capture": {"reaction": "Nb_Hf–v_O(+1) + e⁻ → Nb_Hf–v_O(0)", "centre": "attractive", "energy_released_eV": {"HSE06": 1.83, "DD-r²SCAN": 2.32, "HISS": 2.22, "r²SCAN": 1.4}, "Marcus's_barrier_eV": {"HSE06": 0.3, "DD-r²SCAN": 0.61, "HISS": 0.52, "r²SCAN": 0.12}, "emitted_light_eV": {"HSE06": 1.01, "DD-r²SCAN": 1.46, "HISS": 1.35, "r²SCAN": 0.62}, "its_width_at_0_K_eV": {"HSE06": 0.49, "DD-r²SCAN": 0.5, "HISS": 0.51, "r²SCAN": 0.47}, "absorbed_light_that_frees_the_carrier_eV": {"HSE06": 2.67, "DD-r²SCAN": 3.19, "HISS": 3.1, "r²SCAN": 2.2}, "doubts_on_the_cross_section": "An attractive centre often captures much faster through its hydrogen-like states.", "direct_multiphonon_cross_section_at_300_K_cm²": {"HSE06": 2.3e-16, "DD-r²SCAN": 5.1e-19, "HISS": 3.5e-18, "r²SCAN": 1.1e-14}, "its_range_among_the_hybrids_in_decades": 2.7, "in_HSE06": {"coupling_eV_per_u½Å": 0.043, "coupling_taken_at": "Nb_Hf–v_O(0)", "Sommerfeld_factor_at_300_K": 10.0, "coefficient_at_300_K_cm³_per_s": 2.1e-09, "cross_section_cm²": {"150 K": 1.6e-16, "450 K": 4.7e-16}, "its_activation_energy_near_300_K_eV": 0.04}}, "hole_capture": {"reaction": "Nb_Hf–v_O(0) + h⁺ → Nb_Hf–v_O(+1)", "centre": "neutral", "energy_released_eV": {"HSE06": 3.89, "DD-r²SCAN": 4.26, "HISS": 4.36, "r²SCAN": 3.19}, "barrier_on_the_curves_eV": {"HSE06": "over 2.5", "DD-r²SCAN": "over 2.5", "HISS": "over 2.5"}, "Marcus's_barrier_eV": {"HSE06": "over 2.5", "DD-r²SCAN": "over 2.5", "HISS": "over 2.5", "r²SCAN": 1.83}, "emitted_light_eV": {"HSE06": 3.05, "DD-r²SCAN": 3.39, "HISS": 3.47, "r²SCAN": 2.39}, "its_width_at_0_K_eV": {"HSE06": 0.5, "DD-r²SCAN": 0.5, "HISS": 0.51, "r²SCAN": 0.48}, "absorbed_light_that_frees_the_carrier_eV": {"HSE06": 4.71, "DD-r²SCAN": 5.12, "HISS": 5.23, "r²SCAN": 3.97}, "doubts_on_the_cross_section": "In HSE06 the capture releases over three times its relaxation energy, where one vibration gives far too little, and other routes usually take over.", "direct_multiphonon_cross_section_at_300_K_cm²": {"HSE06": "under 1e-24", "DD-r²SCAN": "under 1e-24", "HISS": "under 1e-24", "r²SCAN": "under 1e-24"}, "in_HSE06": {"coupling_eV_per_u½Å": 0.0019, "coupling_taken_at": "Nb_Hf–v_O(+1)", "Sommerfeld_factor_at_300_K": 1.0}}, "agreement_between_methods": {"the_level_lies": {"in the gap's upper half": "HSE06, DD-r²SCAN, HISS and r²SCAN"}, "the_lower_barrier_on_the_curves_is": {"the electron's": "HSE06, DD-r²SCAN, HISS and r²SCAN"}, "the_electron's_capture_is": {"inverted": "HSE06, DD-r²SCAN, HISS and r²SCAN"}, "the_hole's_capture_is": {"inverted": "HSE06, DD-r²SCAN, HISS and r²SCAN"}, "range_of_λ_among_the_hybrids_as_percent_of_its_mean": 5}, "atoms_in_HSE06": {"orbital_that_takes_the_carrier": "By Löwdin's projections at x = 0.5 and one k-point, which can make like atoms differ, it has 74% on Nb1 (mostly d), and 1% on the half of the atoms that is furthest from the defect.", "bonds_and_near_distances_that_change_most_Å_from_+1_to_0": ["Hf3–Nb1 3.530 → 3.407", "O1–Nb1 1.917 → 2.032", "Hf2–Nb1 3.425 → 3.327", "O3–Nb1 2.066 → 2.162", "O2–Nb1 2.029 → 2.121", "Hf1–Nb1 3.427 → 3.344", "Hf5–O1 2.132 → 2.052", "Hf4–O1 2.189 → 2.118", "Hf6–O2 2.072 → 2.024"], "shortest_distances_between_a_vacancy's_neighbours_Å": ["Hf–Nb 3.42 → 3.33 (3.41 in the perfect crystal)", "Hf–Nb 3.43 → 3.34 (3.44 in the perfect crystal)", "Hf–Nb 3.53 → 3.41 (3.46 in the perfect crystal)", "Hf–Hf 3.52 → 3.47 (3.44 in the perfect crystal)", "Hf–Hf 3.61 → 3.54 (3.56 in the perfect crystal)", "Hf–Hf 4.10 → 4.04 (4.02 in the perfect crystal)"], "columns": "atom | place at x = 0, in Å from the defect's middle | move to x = 1, in Å | moments at x = 0 and 1, in μB | Bader charges likewise", "nearest_atoms": ["Nb1 | 0.79 -0.54 -0.52 | -0.06 0.02 0.08 | 0.00 0.79 | 2.14 1.78", "O1 | 1.93 0.86 -1.15 | 0.04 0.04 -0.05 | 0.00 0.04 | -1.28 -1.33", "O2 | 2.43 -1.67 -0.15 | 0.05 0.00 0.00 | 0.00 0.02 | -1.31 -1.33", "O3 | 0.14 -2.00 -1.83 | -0.02 -0.02 -0.04 | 0.00 0.01 | -1.37 -1.39", "O4 | 1.48 0.07 1.36 | -0.01 -0.02 0.04 | 0.00 0.01 | -1.35 -1.35", "O5 | -0.35 0.46 -2.03 | -0.01 0.01 -0.01 | 0.00 0.02 | -1.40 -1.40", "Hf1 | -1.44 2.03 -0.93 | 0.03 -0.02 0.03 | 0.00 0.00 | 2.62 2.58", "O6 | -0.29 -2.07 0.73 | -0.01 -0.05 0.02 | 0.00 0.02 | -1.40 -1.40", "Hf2 | 0.40 1.58 2.14 | -0.03 0.00 -0.02 | 0.00 0.01 | 2.67 2.61", "Hf3 | -1.89 -1.06 1.72 | 0.02 0.02 -0.02 | 0.00 0.01 | 2.68 2.64", "O7 | -0.35 2.95 0.72 | 0.01 0.04 0.01 | 0.00 0.00 | -1.44 -1.43", "O8 | -1.19 0.47 3.02 | -0.01 0.00 0.03 | 0.00 0.00 | -1.43 -1.43", "Hf4 | 1.21 1.59 -3.09 | 0.01 -0.02 0.02 | 0.00 0.01 | 2.77 2.77", "Hf5 | 3.70 2.02 -0.89 | -0.03 -0.01 -0.02 | 0.00 0.01 | 2.78 2.77", "Hf6 | 3.66 -3.16 -0.90 | -0.01 0.01 0.01 | 0.00 0.01 | 2.77 2.76"]}, "curves_in_HSE06": {"columns": "x | Q in u½Å | the cell's energy in eV above its own minimum, of Nb_Hf–v_O(+1) | of Nb_Hf–v_O(0). Brackets mark a point that the curve leaves out, as one charge's electrons are changing their state there or before it, and a dash one that wasn't obtained.", "points": ["-2.03 | -3.67 | 2.609 | –", "-1.51 | -2.73 | 1.409 | (3.154)", "-0.50 | -0.90 | 0.145 | 1.222", "0.00 | 0.00 | 0.000 | 0.541", "0.25 | 0.45 | 0.036 | 0.303", "0.50 | 0.90 | 0.142 | 0.134", "0.75 | 1.35 | 0.315 | 0.033", "1.51 | 2.73 | 1.247 | 0.138", "2.07 | 3.74 | 2.299 | 0.597", "2.65 | 4.78 | 3.689 | 1.399", "3.25 | 5.87 | 5.483 | 2.601"]}, "host_crystal": {"primitive_cell_Å": ["5.1136 0.0000 -0.0068", "0.0000 5.1816 0.0000", "-0.8647 0.0000 5.2237"], "supercell_matrix": [[-1, 2, -1], [1, 2, 1], [2, -1, -1]], "nearest_image_Å": 12.4, "means_over_directions_in_r²SCAN": {"optical_permittivity": 4.55, "static_permittivity": 17.6, "mean_longitudinal_optical_phonon_meV": 83}, "masses_of_one_band_and_valley_in_HSE06": {"electron": {"density_of_states": 1.6, "harmonic_mean": 1.3}, "hole": {"density_of_states": 3.1, "harmonic_mean": 2.7}}}, "run_times": ["HSE06 relaxation and search for lower electronic states in our DFT code, 3 runs (143 atoms): 36 to 37 s each on one H200.", "HSE06 in our DFT code: both charges' relaxations, the points of both curves, and the searches for lower electronic states (143 atoms): 265 s on one H200.", "HSE06 relaxation of the perfect supercell, and band edges in the primitive cell, in our DFT code (144 atoms): 19 s on one H200.", "HSE06 electron–phonon couplings with the band edges in our DFT code (143 atoms): 176 s on one H200.", "DD-r²SCAN in our DFT code: both charges' relaxations, the points of both curves, and the searches for lower electronic states (143 atoms): 400 s on one H200.", "DD-r²SCAN relaxation of the perfect supercell, and band edges in the primitive cell, in our DFT code (144 atoms): 17 s on one H200.", "HISS in our DFT code: both charges' relaxations, the points of both curves, and the searches for lower electronic states (143 atoms): 432 s on one H200.", "HISS relaxation of the perfect supercell, and band edges in the primitive cell, in our DFT code (144 atoms): 49 s on one H200.", "r²SCAN in our DFT code: both charges' relaxations, the points of both curves, and the searches for lower electronic states (143 atoms): 746 s on 32 vCPUs (AMD EPYC).", "r²SCAN relaxation of the perfect supercell, and band edges in the primitive cell, in our DFT code (144 atoms): 20 s on 32 vCPUs (AMD EPYC)."]}